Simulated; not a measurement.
{"material": "amorphous Hf₄₃La₃₈Ta₁₉ oxide", "family": "amorphous high-κ oxides", "design": {"base": "Hf", "second": "Ta", "second_percent": 19, "third": "La", "third_percent": 38, "fourth": null, "fourth_percent": 0, "nitrogen": 0}, "nominal_atomic_percent": {"Hf": 14.8, "La": 13.08, "O": 65.58, "Ta": 6.54}, "method": "One cell of this glass, which learned potentials quenched from the melt and DFT then relaxed. One cell's values scatter about the glass's. Springs kept the hot anions from pairing. So fast a quench leaves more disorder than a real glass has, and the composition may really crystallise or unmix. VASP then calculated the cells in r²SCAN+rVV10 at one k-point, without spin. A cell counts as relaxed if no force is over 0.15 eV/Å. A learned potential proposes how the ions follow a strain or a field, and directions in which it slides are pinned. That can leave one cell's modulus a fifth too high. The moduli are Voigt's averages, an upper bound. Neighbours are counted within 1.32 times the cation's usual distance to its three nearest anions, and their means are over the cations. The mean bond length averages each kind of bond's median. The formation energy is from the elements' crystals and molecules, whose runs had their own cutoff and k-meshes, with no correction. The electrons' responses are plain r²SCAN's. The spectrum is of independent electrons on a finer mesh, with the empty bands raised by HSE06's shift. Tauc's line is fitted where α is 30,000 to 200,000 per cm, and no gap is given where it ends well below the cells' lowest transitions. The index is at 633 nm, from ε∞ in a finite field, with that spectrum's dispersion.", "check_against_measurements": {"summary": "Against measurements on dense films and bulk glasses of oxides and oxynitrides, this method's mean error, and its root-mean-square error in a change, were: density 1% low and 5% (45 cases); Young's modulus 18% low and 21% (29 cases); index 1% high and 3% (34 cases); dielectric constant κ 3% low and 37% (76 cases); Tauc gap 13% low and 23% (31 cases, and 1 with no value). Over amorphous materials of all sorts, they were 1% high and 2% for 50 bond lengths, and 1% high and 13% for 53 coordination numbers. No formation energy or thermal conductivity was compared.", "properties": {"density": {"bar": "met", "least_change_taken_as_resolved": "12%"}, "Young's modulus": {"bar": "missed, with an error in a change of 21% (23% among films), against a bar of 11% and 64% for predicting no change", "least_change_taken_as_resolved": "26%"}, "refractive index": {"bar": "missed, with an error in a change of 4.1% among films, against a bar of 3.5% and 19% for predicting no change", "least_change_taken_as_resolved": "7%"}, "dielectric constant κ": {"bar": "missed, with an error in a change of 37% (45% among films), against a bar of 15% and 90% for predicting no change", "least_change_taken_as_resolved": "57%"}, "Tauc gap": {"bar": "missed, with an error in a change of 23%, against a bar of 9% and 39% for predicting no change", "least_change_taken_as_resolved": "26%"}, "mean bond length": {"bar": "missed, with an error in a change of 2.7% among films, against a bar of 2% and 22% for predicting no change", "least_change_taken_as_resolved": "4%"}, "mean coordination number": {"bar": "missed, with an error in a change of 13% (15% among films), against a bar of 10% and 69% for predicting no change", "least_change_taken_as_resolved": "17%"}}}, "known_limit": "In the comparison with measurements, five of nine films with much La or Zr had a calculated κ of 1.6 to 1.8 times the measured one, though two of LaLuO₃ had a third too little. So a rise in κ that comes from adding either may not be real.", "atoms_in_the_cell": {"Hf": 15, "La": 13, "O": 67, "Ta": 7}, "density_g_per_cm3": 8.311, "youngs_modulus_gpa": 114.738, "mean_coordination": 6.8, "mean_bond_length_angstrom": 2.267, "formation_energy_ev_per_atom": -3.636, "static_dielectric_constant": 25.327, "refractive_index": 2.124, "tauc_gap_ev": 5.078, "bulk_modulus_gpa": 114.834, "shear_modulus_gpa": 43.022, "electronic_dielectric_constant": 4.371, "hse06_gap_between_levels_at_gamma_ev": 4.748, "failures": [], "structure_from_the_learned_potential": {"cubic_cell_side_angstrom": 11.12, "positions_angstrom": {"Hf": [[10.67, 3.327, 1.207], [5.732, 8.149, 1.864], [0.057, 6.839, 2.065], [2.618, 2.518, 0.789], [6.262, 7.747, 8.927], [9.632, 2.535, 4.485], [8.89, 0.279, 6.257], [5.877, 7.84, 5.034], [0.859, 10.951, 6.626], [8.328, 0.837, 2.105], [6.496, 2.792, 4.896], [8.649, 9.176, 3.945], [0.639, 5.192, 5.987], [6.316, 3.163, 1.621], [8.87, 9.276, 0.043]], "La": [[1.697, 8.236, 4.592], [0.665, 10.82, 2.234], [3.747, 5.348, 2.952], [5.388, 0.148, 10.782], [4.554, 10.925, 3.637], [8.625, 5.972, 10.715], [5.262, 4.229, 9.707], [8.134, 5.711, 3.368], [2.697, 8.135, 0.202], [1.755, 2.262, 4.228], [8.564, 1.8, 9.689], [9.76, 8.121, 7.212], [3.161, 8.435, 7.795]], "O": [[0.258, 1.779, 8.898], [5.414, 3.644, 3.406], [2.886, 1.161, 2.23], [1.179, 8.601, 2.236], [4.098, 8.679, 4.408], [5.572, 8.441, 7.042], [2.407, 6.434, 6.462], [4.797, 6.04, 5.298], [4.185, 6.914, 1.385], [7.733, 0.585, 7.908], [10.078, 7.748, 0.481], [2.753, 1.557, 9.988], [3.603, 3.377, 7.968], [7.743, 11.083, 0.19], [10.501, 4.219, 10.518], [8.855, 2.373, 0.841], [0.662, 1.649, 0.435], [6.005, 1.0, 5.767], [1.62, 10.844, 4.569], [2.495, 4.155, 5.421], [5.245, 1.207, 8.315], [9.305, 10.138, 2.091], [7.344, 4.67, 5.381], [6.317, 1.125, 2.242], [7.384, 8.104, 0.875], [1.736, 10.496, 8.581], [6.318, 2.363, 10.793], [1.917, 10.391, 0.222], [4.65, 9.787, 1.414], [6.531, 9.287, 3.508], [9.896, 4.712, 6.904], [10.368, 10.598, 10.466], [7.902, 7.57, 5.043], [10.94, 6.892, 5.672], [7.22, 4.851, 1.258], [5.222, 3.477, 6.319], [2.116, 3.984, 10.239], [9.645, 7.605, 3.148], [6.212, 9.93, 9.057], [8.322, 2.429, 6.052], [4.186, 10.732, 6.739], [10.027, 5.1, 1.952], [1.521, 6.212, 3.422], [10.434, 1.761, 2.768], [2.182, 1.571, 7.013], [7.482, 9.894, 6.134], [10.753, 1.307, 5.647], [1.157, 6.185, 0.445], [10.457, 6.49, 9.03], [4.632, 5.96, 8.064], [8.227, 8.32, 9.469], [7.969, 2.998, 3.309], [5.996, 6.707, 3.263], [1.505, 3.587, 2.033], [1.105, 4.474, 7.974], [10.018, 9.71, 5.236], [8.453, 0.469, 4.152], [6.395, 6.138, 10.08], [7.707, 6.453, 7.648], [7.598, 3.808, 8.703], [10.968, 3.964, 4.565], [10.216, 10.641, 7.578], [1.158, 8.995, 6.682], [2.022, 6.977, 9.273], [4.352, 3.623, 0.955], [4.473, 8.307, 9.773], [3.843, 1.71, 4.866]], "Ta": [[0.932, 0.204, 10.054], [6.106, 10.64, 7.311], [8.106, 4.724, 7.123], [3.849, 5.12, 6.576], [1.839, 2.82, 8.697], [0.808, 5.628, 9.754], [4.202, 1.722, 6.782]]}}, "structure_relaxed_by_dft": {"cubic_cell_side_angstrom": 11.088, "positions_angstrom": {"Hf": [[10.636, 3.317, 1.226], [5.705, 8.117, 1.868], [0.047, 6.814, 2.069], [2.604, 2.537, 0.76], [6.238, 7.687, 8.912], [9.596, 2.536, 4.483], [8.859, 0.305, 6.264], [5.865, 7.796, 5.034], [0.839, 10.918, 6.592], [8.285, 0.827, 2.118], [6.445, 2.77, 4.868], [8.633, 9.167, 3.965], [0.675, 5.242, 5.821], [6.3, 3.156, 1.615], [8.833, 9.241, 0.037]], "La": [[1.68, 8.244, 4.584], [0.632, 10.779, 2.207], [3.726, 5.315, 2.973], [5.358, 0.129, 10.748], [4.52, 10.882, 3.622], [8.61, 5.925, 10.679], [5.28, 4.163, 9.653], [8.104, 5.694, 3.358], [2.678, 8.121, 0.19], [1.775, 2.246, 4.209], [8.615, 1.767, 9.676], [9.678, 8.075, 7.199], [3.165, 8.422, 7.75]], "O": [[0.219, 1.774, 8.834], [5.39, 3.671, 3.389], [2.875, 1.173, 2.197], [1.192, 8.551, 2.234], [4.083, 8.633, 4.442], [5.58, 8.437, 7.031], [2.428, 6.442, 6.409], [4.838, 5.997, 5.309], [4.127, 6.909, 1.429], [7.703, 0.582, 7.918], [10.048, 7.734, 0.492], [2.705, 1.562, 9.936], [3.586, 3.382, 7.92], [7.702, 11.035, 0.22], [10.477, 4.181, 10.487], [8.809, 2.368, 0.866], [0.639, 1.665, 0.42], [6.036, 0.979, 5.802], [1.641, 10.837, 4.534], [2.545, 4.152, 5.359], [5.211, 1.186, 8.331], [9.269, 10.094, 2.095], [7.332, 4.639, 5.332], [6.274, 1.129, 2.295], [7.342, 8.068, 0.852], [1.733, 10.472, 8.537], [6.285, 2.334, 10.776], [1.893, 10.364, 0.217], [4.614, 9.749, 1.414], [6.51, 9.25, 3.507], [9.89, 4.742, 6.774], [10.311, 10.592, 10.449], [7.892, 7.552, 5.054], [10.899, 6.938, 5.654], [7.196, 4.841, 1.263], [5.273, 3.471, 6.367], [2.104, 3.984, 10.17], [9.61, 7.589, 3.145], [6.207, 9.88, 9.058], [8.287, 2.444, 6.057], [4.182, 10.697, 6.71], [9.966, 5.101, 1.916], [1.401, 6.141, 3.563], [10.406, 1.74, 2.773], [2.188, 1.572, 6.965], [7.505, 9.851, 6.135], [10.722, 1.32, 5.645], [1.14, 6.164, 0.444], [10.401, 6.453, 8.996], [4.618, 5.987, 8.057], [8.206, 8.267, 9.429], [7.94, 2.973, 3.3], [5.974, 6.677, 3.261], [1.508, 3.602, 2.026], [1.107, 4.486, 7.888], [10.038, 9.725, 5.211], [8.427, 0.469, 4.164], [6.368, 6.087, 10.068], [7.638, 6.383, 7.62], [7.665, 3.78, 8.715], [10.961, 3.93, 4.486], [10.178, 10.609, 7.575], [1.158, 8.976, 6.666], [1.998, 6.978, 9.226], [4.335, 3.623, 0.931], [4.451, 8.293, 9.752], [3.933, 1.755, 4.844]], "Ta": [[0.922, 0.22, 10.004], [6.098, 10.578, 7.303], [8.107, 4.66, 7.075], [3.846, 5.105, 6.578], [1.802, 2.827, 8.612], [0.81, 5.608, 9.704], [4.214, 1.715, 6.78]]}}, "run_times": ["melt and quench on the learned potential PET-MAD-S 1.6 (with VASP's single points, to correct its pressure), 6 runs (101 to 102 atoms): 8,276 to 13,265 s each on 4 vCPUs (AMD EPYC).", "r²SCAN+rVV10 relaxation in VASP, 6 runs (101 to 102 atoms): 315 to 1,825 s each on 16 vCPUs (AMD EPYC, Intel Xeon).", "r²SCAN response to a field in VASP, 4 runs (101 to 102 atoms): 1,364 to 3,046 s each on 16 vCPUs (AMD EPYC, Intel Xeon).", "r²SCAN+rVV10 force constants in VASP, 4 runs (101 to 102 atoms): 785 to 1,381 s each on 16 vCPUs (AMD EPYC, Intel Xeon).", "r²SCAN+rVV10 elastic constants in VASP, 6 runs (101 to 102 atoms): 1,279 to 4,128 s each on 16 vCPUs (AMD EPYC, Intel Xeon).", "HSE06 levels in VASP, 4 runs (101 to 102 atoms): 295 to 554 s each on 16 vCPUs (AMD EPYC, Intel Xeon).", "r²SCAN optical spectrum in VASP, 4 runs (101 to 102 atoms): 1,078 to 1,317 s each on 16 vCPUs (Intel Xeon).", "r²SCAN response to a field in VASP (again, by damped steps, as the Born charges had missed their sum rule) (101 atoms): 3,427 s on 16 vCPUs (AMD EPYC)."]}